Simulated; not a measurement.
{"material": "amorphous SiO₂/largely crystalline HfO₂ with an oxide layer of Lu", "family": "dipole layers between amorphous silica and largely crystalline hafnia", "design": {"dopant": "Lu", "codopant": null, "share": 50}, "added_cations_1e14_per_cm2": {"Lu": 7.26}, "method": "Learned potentials made this structure. NEP89 quenched the two films, and PET-MAD relaxed them, and then, with every mass set to 25 u, melted the middle of the stack at 5000 K, held it at 3200 K for 4.5 ps, cooled it to 1400 K in 9 ps and then to 100 K, and relaxed it. r²SCAN at 500 eV (PAW, Γ point, dipole correction) then relaxed it for up to 12 steps, towards 0.12 eV/Å. Atoms tagged 0 stayed where the potentials put them, and those tagged 2 moved as one body. The undoped stacks' and crystalline oxides' values were calculated beforehand in the DFT code, with the same PAW files. A threshold shift is the vacuum step of a blank, which is the same stack with a layer of HfO₂, less this stack's.", "check_against_measurements": "This method missed its check: for six elements, differences between mean shifts were 0.32 V off, where 0.25 was allowed and predicting no change gives 0.44. That supports a large change's direction, and not its size. The other quantities are unchecked. No measured shift was compared for Lu.", "limits": "There is no silicon channel, gate metal or fixed charge, and the layer was put at the interface by hand. The potentials have no explicit long-range electrostatics. PET-MAD's energies favour large dipoles more than r²SCAN's do, so it probably exaggerates differences between layers. The slab's free faces can set its gap. The melt's height is fixed by an assumed volume for each oxide, which the added thickness mostly repeats.", "note": "This is one small glass. Its step scatters from glass to glass by 0.6 to 1.2 V, depending on the layer, so only the mean of many is a prediction. A state's shares are as the DFT code divides it among the atoms, and another division would give other shares.", "zero_of_the_shifts": "The blank only adds HfO₂ to HfO₂, which should shift nothing, yet its vacuum step lies 0.26 ± 0.05 V from that of the stack with no layer, for an unknown cause. So the zero of these shifts is unsure by about that much, and those from the blank were mostly more negative than the measured ones. This layer's mean shift is negative from the blank and positive from the stack with no layer, so the calculation doesn't show which way it moves a threshold.", "threshold_shift_of_all_cells_V": {"mean": -0.252, "standard_error": 0.076, "cells": 128, "mean_from_the_stack_with_no_layer": 0.013}, "r2SCAN": {"vacuum_step_hafnia_less_silica_eV": -1.34, "slab_gap_eV": 4.066, "highest_filled_state_shares": {"Si": 0.03, "O": 0.91, "Hf": 0.01, "Lu": 0.05}, "lowest_empty_state_shares": {"Si": 0.0, "O": 0.4, "Hf": 0.6, "Lu": 0.0}, "threshold_shift_V": -0.438, "largest_force_left_eV_per_angstrom": 0.119, "dopants": {"Lu": {"effective_coordination_number": 4.83, "oxygen_bond_angstrom": 2.196, "share_of_its_oxygens_on_Si": 0.62, "share_of_its_oxygens_on_Hf": 0.47}}, "Si_O_Si_bridges": 35, "oxygens_on_one_Si": 25, "O_O_bonds": 0}, "structure_from_the_learned_potentials": {"cell_angstrom": [10.5, 10.5, 29.0], "elements": "Si O O Si O O O O O O O O O O Si O O O O Si O Si O Si O O O Si O O Si O Si Si O O O O O Si O O Si Si Si Si Si O O O O O O Si Si O O O Si Si Si Si O O O O O O Si Si O O O O O Hf O O Hf Hf O O O Hf Hf O Hf O Hf O O Hf O O O O O O O O O O Hf Hf O Hf O Hf Hf Hf O O Hf O O O O O O O O Hf O O O O O O Hf O O Hf O Hf Hf O Hf O Hf Hf Hf O O O O O O O O Lu O Lu Lu O Lu O Lu O Lu O Lu O Lu O", "tags": "01100000110010110111111101010010011001101110101111100110110000110000011012222112121222122211122222122121112111112111221112112121122211112221212211111111111111111111", "positions_angstrom": [[5.218, 5.362, 7.916], [5.603, 6.3, 13.982], [9.666, 3.183, 9.121], [4.324, 3.213, 6.027], [1.137, 1.319, 5.842], [6.629, 0.207, 6.045], [0.399, 10.289, 7.997], [4.559, 6.758, 7.357], [0.888, 4.875, 9.283], [3.426, 0.9, 12.864], [2.836, 3.386, 5.385], [2.194, 7.564, 6.572], [0.869, 5.213, 15.42], [7.838, 1.337, 8.162], [1.277, 3.306, 9.175], [8.946, 5.697, 10.114], [4.456, 1.588, 6.155], [8.921, 9.019, 9.475], [6.851, 5.169, 11.784], [8.829, 1.047, 14.558], [5.553, 5.367, 9.5], [4.701, 9.534, 9.3], [4.209, 10.269, 10.648], [6.41, 2.056, 15.78], [0.028, 6.51, 5.424], [0.891, 8.59, 10.018], [10.154, 7.907, 7.578], [1.558, 5.307, 13.906], [5.563, 3.87, 5.15], [4.366, 4.037, 7.449], [3.682, 9.977, 12.173], [4.326, 9.26, 6.204], [7.028, 4.199, 5.852], [9.774, 4.912, 9.007], [2.298, 9.105, 12.149], [3.38, 8.829, 8.569], [7.637, 2.713, 6.061], [5.861, 8.466, 9.568], [8.597, 1.16, 10.567], [1.472, 2.885, 6.121], [4.676, 8.993, 12.985], [10.246, 8.462, 12.506], [9.676, 1.208, 11.79], [0.607, 7.782, 6.254], [6.9, 6.29, 13.036], [0.201, 0.11, 6.375], [0.795, 9.191, 11.555], [9.773, 2.247, 14.966], [0.458, 0.309, 11.385], [7.303, 1.598, 14.515], [7.368, 7.685, 12.353], [1.792, 2.91, 7.713], [9.182, 0.542, 6.064], [6.015, 4.269, 10.652], [8.254, 2.213, 9.439], [9.522, 5.233, 7.474], [7.156, 3.303, 9.94], [1.932, 2.64, 10.395], [10.381, 8.952, 8.81], [7.81, 1.194, 6.56], [5.103, 0.162, 6.597], [3.623, 8.076, 7.143], [0.477, 5.527, 12.762], [4.806, 3.55, 11.337], [5.194, 0.178, 8.204], [0.514, 9.245, 5.54], [6.644, 5.122, 7.147], [0.252, 3.848, 5.648], [9.777, 5.136, 5.886], [0.527, 3.227, 19.061], [7.039, 1.256, 17.09], [8.309, 4.967, 5.165], [0.181, 3.725, 17.58], [5.479, 8.525, 22.025], [5.48, 5.806, 21.84], [1.982, 7.06, 23.422], [1.981, 5.807, 21.84], [7.207, 8.017, 15.571], [8.894, 6.01, 19.686], [5.477, 1.805, 23.414], [3.702, 10.331, 20.217], [3.727, 0.512, 23.778], [4.964, 2.36, 18.897], [7.228, 9.643, 22.311], [0.229, 4.398, 22.328], [1.976, 3.28, 22.032], [4.064, 7.675, 14.333], [7.225, 2.952, 23.848], [8.976, 1.805, 23.416], [8.978, 3.283, 22.035], [9.312, 9.81, 17.983], [3.633, 3.802, 18.329], [7.434, 1.719, 19.69], [7.228, 8.207, 23.844], [1.972, 0.556, 21.827], [8.982, 5.811, 21.846], [8.975, 0.558, 21.827], [1.98, 8.527, 22.024], [0.149, 4.382, 20.153], [0.226, 2.952, 23.849], [5.477, 0.554, 21.826], [1.722, 7.882, 17.388], [3.728, 4.395, 22.321], [1.844, 0.607, 19.75], [2.175, 10.319, 17.962], [5.681, 6.348, 19.673], [3.73, 8.208, 23.843], [2.147, 6.296, 19.797], [3.384, 0.655, 16.349], [0.362, 6.254, 17.101], [3.58, 9.207, 15.676], [5.394, 4.992, 18.157], [5.479, 7.059, 23.423], [4.933, 1.488, 15.479], [3.645, 4.793, 20.198], [9.042, 10.146, 15.427], [7.225, 0.51, 23.783], [3.732, 5.764, 23.795], [5.908, 7.618, 17.973], [7.144, 9.799, 20.078], [8.221, 5.826, 13.869], [3.729, 9.643, 22.307], [7.29, 4.646, 20.059], [0.252, 6.838, 19.309], [7.23, 5.764, 23.801], [3.776, 7.415, 19.506], [8.98, 8.53, 22.033], [0.293, 9.905, 20.244], [8.912, 0.345, 19.717], [5.479, 3.279, 22.029], [0.237, 5.764, 23.804], [1.975, 1.805, 23.415], [8.864, 5.87, 17.667], [5.558, 0.549, 19.62], [3.896, 8.246, 17.537], [6.514, 3.639, 16.201], [0.23, 9.645, 22.309], [0.224, 0.51, 23.784], [8.982, 7.062, 23.429], [0.448, 9.538, 16.729], [7.228, 4.397, 22.326], [10.351, 1.78, 19.374], [3.726, 2.953, 23.844], [0.233, 8.208, 23.842], [4.952, 10.096, 17.805], [2.086, 2.666, 19.315], [9.9, 2.771, 12.071], [10.252, 7.817, 15.862], [2.932, 2.657, 16.804], [7.269, 9.473, 17.054], [9.008, 0.445, 13.053], [7.621, 7.696, 10.237], [6.379, 6.13, 16.259], [2.182, 3.78, 13.811], [3.082, 2.749, 12.151], [2.62, 6.51, 13.834], [6.894, 3.266, 18.379], [7.428, 7.21, 19.992], [9.246, 4.718, 12.224], [2.196, 5.318, 18.068], [8.922, 8.228, 14.124], [1.416, 0.571, 15.712], [1.044, 2.949, 15.697], [4.321, 6.809, 16.191]]}, "structure_after_r2SCAN": {"cell_angstrom": [10.5, 10.5, 29.0], "elements": "Si O O Si O O O O O O O O O O Si O O O O Si O Si O Si O O O Si O O Si O Si Si O O O O O Si O O Si Si Si Si Si O O O O O O Si Si O O O Si Si Si Si O O O O O O Si Si O O O O O Hf O O Hf Hf O O O Hf Hf O Hf O Hf O O Hf O O O O O O O O O O Hf Hf O Hf O Hf Hf Hf O O Hf O O O O O O O O Hf O O O O O O Hf O O Hf O Hf Hf O Hf O Hf Hf Hf O O O O O O O O Lu O Lu Lu O Lu O Lu O Lu O Lu O Lu O", "tags": "01100000110010110111111101010010011001101110101111100110110000110000011012222112121222122211122222122121112111112111221112112121122211112221212211111111111111111111", "positions_angstrom": [[5.218, 5.362, 7.916], [5.651, 6.244, 13.922], [9.746, 3.161, 9.098], [4.324, 3.213, 6.027], [1.137, 1.319, 5.842], [6.629, 0.207, 6.045], [0.399, 10.289, 7.997], [4.559, 6.758, 7.357], [0.922, 4.865, 9.279], [3.45, 0.794, 12.916], [2.836, 3.386, 5.385], [2.194, 7.564, 6.572], [0.946, 5.175, 15.297], [7.838, 1.337, 8.162], [1.216, 3.264, 9.164], [8.97, 5.664, 10.112], [4.456, 1.588, 6.155], [8.932, 9.025, 9.485], [6.872, 5.112, 11.754], [8.907, 0.98, 14.51], [5.567, 5.336, 9.498], [4.702, 9.536, 9.29], [4.223, 10.28, 10.641], [6.498, 1.983, 15.691], [0.028, 6.51, 5.424], [0.923, 8.535, 9.967], [10.154, 7.907, 7.578], [1.611, 5.245, 13.784], [5.563, 3.87, 5.15], [4.366, 4.037, 7.449], [3.737, 9.906, 12.161], [4.326, 9.26, 6.204], [7.028, 4.199, 5.852], [9.82, 4.923, 8.997], [2.375, 9.002, 12.105], [3.38, 8.829, 8.569], [7.637, 2.713, 6.061], [5.859, 8.461, 9.552], [8.693, 1.138, 10.542], [1.472, 2.885, 6.121], [4.779, 8.932, 12.922], [10.315, 8.387, 12.442], [9.786, 1.151, 11.756], [0.607, 7.782, 6.254], [6.955, 6.229, 12.996], [0.201, 0.11, 6.375], [0.872, 9.118, 11.508], [9.795, 2.205, 14.967], [0.556, 0.24, 11.344], [7.369, 1.486, 14.424], [7.432, 7.623, 12.326], [1.792, 2.91, 7.713], [9.182, 0.542, 6.064], [6.055, 4.217, 10.616], [8.316, 2.187, 9.428], [9.522, 5.233, 7.474], [7.241, 3.3, 9.918], [1.908, 2.576, 10.355], [10.381, 8.952, 8.81], [7.81, 1.194, 6.56], [5.103, 0.162, 6.597], [3.623, 8.076, 7.143], [0.512, 5.472, 12.661], [4.866, 3.434, 11.269], [5.194, 0.178, 8.204], [0.514, 9.245, 5.54], [6.644, 5.122, 7.147], [0.252, 3.848, 5.648], [9.777, 5.136, 5.886], [0.634, 3.243, 18.922], [7.109, 1.18, 17.007], [8.309, 4.967, 5.165], [0.286, 3.774, 17.452], [5.587, 8.573, 21.88], [5.588, 5.854, 21.695], [2.09, 7.109, 23.277], [2.089, 5.855, 21.695], [7.281, 7.983, 15.483], [8.97, 6.038, 19.555], [5.585, 1.853, 23.268], [3.808, 10.358, 20.077], [3.835, 0.56, 23.633], [5.076, 2.386, 18.779], [7.336, 9.691, 22.165], [0.337, 4.446, 22.183], [2.084, 3.328, 21.886], [4.1, 7.612, 14.242], [7.333, 3.0, 23.703], [9.084, 1.853, 23.271], [9.086, 3.332, 21.89], [9.411, 9.76, 17.889], [3.735, 3.804, 18.183], [7.555, 1.752, 19.57], [7.336, 8.255, 23.699], [2.08, 0.605, 21.682], [9.09, 5.86, 21.701], [9.083, 0.606, 21.682], [2.088, 8.575, 21.879], [0.248, 4.38, 20.022], [0.334, 3.0, 23.704], [5.585, 0.602, 21.681], [1.816, 7.837, 17.326], [3.836, 4.443, 22.175], [1.948, 0.628, 19.602], [2.248, 10.301, 17.833], [5.771, 6.355, 19.538], [3.838, 8.257, 23.698], [2.245, 6.316, 19.64], [3.459, 0.615, 16.196], [0.441, 6.191, 16.987], [3.585, 9.158, 15.547], [5.502, 4.996, 18.005], [5.587, 7.107, 23.278], [5.008, 1.477, 15.369], [3.762, 4.822, 20.05], [9.133, 10.081, 15.366], [7.333, 0.559, 23.638], [3.84, 5.812, 23.65], [5.997, 7.628, 17.861], [7.242, 9.826, 19.897], [8.254, 5.746, 13.845], [3.837, 9.692, 22.161], [7.372, 4.676, 19.939], [0.33, 6.817, 19.183], [7.338, 5.812, 23.655], [3.876, 7.432, 19.384], [9.088, 8.578, 21.887], [0.404, 9.944, 20.11], [9.02, 0.368, 19.574], [5.587, 3.327, 21.884], [0.345, 5.813, 23.658], [2.083, 1.853, 23.27], [8.904, 5.84, 17.545], [5.653, 0.571, 19.459], [3.968, 8.24, 17.42], [6.628, 3.57, 16.083], [0.338, 9.694, 22.163], [0.332, 0.558, 23.638], [9.09, 7.11, 23.284], [0.542, 9.502, 16.634], [7.336, 4.446, 22.18], [10.458, 1.785, 19.175], [3.834, 3.001, 23.699], [0.341, 8.256, 23.697], [4.996, 10.099, 17.654], [2.189, 2.692, 19.195], [10.018, 2.708, 12.059], [10.361, 7.765, 15.768], [3.008, 2.62, 16.7], [7.341, 9.384, 17.02], [9.122, 0.38, 13.011], [7.628, 7.668, 10.203], [6.471, 6.082, 16.149], [2.219, 3.71, 13.707], [3.115, 2.622, 12.074], [2.707, 6.411, 13.689], [7.024, 3.285, 18.252], [7.514, 7.235, 19.874], [9.272, 4.63, 12.195], [2.304, 5.312, 17.934], [8.999, 8.193, 14.065], [1.471, 0.543, 15.589], [1.122, 2.896, 15.582], [4.402, 6.798, 16.094]]}, "run_times": ["melt and quench of 2 cells with the learned potential PET-MAD, 64 runs (164 atoms): 2,737 to 4,659 s each on 4 vCPUs (AMD EPYC, Intel Xeon).", "r²SCAN relaxation, 128 runs (164 atoms): 130 to 1,307 s each on 16 vCPUs (AMD EPYC, Intel Xeon).", "HSE06 single point, 4 runs (164 atoms): 473 to 563 s each on 16 vCPUs (AMD EPYC)."]}